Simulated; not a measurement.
{"step": "MoBr2* → MoBr* + Br*", "face": "Mo(110)", "about": "Part of a network of reactions for the thermal atomic layer deposition of Mo on itself. The slab was cut from the crystal at rev-vdW-DF2's lattice (a = 3.149 Å), and is 6.7 Å thick, with its lowest 50% of atoms held. In rev-vdW-DF2's tests of this slab with Cl, CO and an adatom, a finer k-mesh than the energies' moved an energy of adsorption by up to 0.03 eV (1.5%), a wider cell (where the site was the same) by 0.02 eV (0.8%), and more held layers by 0.02 eV (0.9%), where the percentages are of those energies' mean size. ", "method": "Plane-wave PAW DFT in our DFT code. rev-vdW-DF2 made the structures and vibrations, from starts that learned potentials proposed, and r²SCAN+rVV10, optB88-vdW and RPBE are single points on those structures. optB88-vdW is close kin to rev-vdW-DF2, so their agreement shows little, and RPBE has no dispersion, so it binds large fragments too weakly. A star marks what is adsorbed. Each fragment is alone in its cell on a clean face, where a film that grows is crowded and rough. Energies are electronic, with no zero-point energy unless they say so. The slab is Mo64, with its lowest 32 atoms held, in a cell of 1.12 nm² by 22.5 Å, with a dipole correction. Its k-mesh is 2×2 shifted for structures and 3×3 for energies, which are extrapolated from a Gaussian smearing of 0.2 eV. Each energy had a search for lower electronic states. rev-vdW-DF2's also tested for a magnet, and the other methods have spin only where it found one. Wavenumbers are with the slab held still, so by the reduced mass the stretch of a bond to one of its atoms is too low, by up to about half where that atom is much the lighter. Reactants and products are each at their lowest found, and apart, from runs that aren't among those timed here. Atoms count as bonded within 1.22 times the sum of their covalent radii plus 0.1 Å, and hollows of different stacking aren't told apart.", "search": "The learned potential PET-MAD began 18 scans and 40 guesses with the bonds half made, and refined the lowest, which it also tried at 24 other places. Another learned potential climbed from 32 copies of the lowest tops. DFT tried 3 of the lowest paths, and a lower one may exist. Moves between sites and conformers are taken to be faster than the step. One calculator jumped between all these structures, which is the likely cause of any warning on its trajectory's energy.", "known_errors": ["Against 15 barriers of small molecules on Ru, Rh, Ir and NiAl, derived from measurements (three are those of functionals that match molecular beams, one of them RPBE), the mean absolute error was 0.41 eV (46% of the mean size) in rev-vdW-DF2, 0.50 (55%) in r²SCAN+rVV10, 0.35 (39%) in optB88-vdW and 0.16 (18%) in RPBE. On average rev-vdW-DF2 put the 7 from the gas 0.56 eV (77%) too low, the 5 splittings on the surface 0.29 eV (31%) too low and the 3 recombinations 0.28 eV (22%) too high. In rev-vdW-DF2, 29 differences between them of over 0.2 eV (0.87 on average) were 58% off, and 86% had the right sign. So rev-vdW-DF2 missed our pass mark (0.2 eV and 25%, with differences under 50% off and 85% right in sign). RPBE met it. Trends between faces are barely tested. No measured case had a halogen, a precursor or a large ligand, or was on Mo or a silicide.", "In all 26 whole reactions that were checked against tabulated enthalpies (of metal halides, carbonyls and RuO₄), all four methods put the way from the gaseous precursor to the film too far uphill, by a mean 1.6 to 1.9 eV a molecule (47% to 57% of the mean size). Their spread doesn't show this error, and how it's shared among the steps is unknown.", "A random 162 steps were searched again on PET-MAD alone, about three times as hard and from another seed. In rev-vdW-DF2 its top was over 0.1 eV lower (about 14% of a typical barrier) in 24, and that much higher in 11. Only 10 of the lower ones were converged saddles that lead to the products, and those were at most 0.5 eV lower.", "As a test of the program alone, VASP made r²SCAN+rVV10 single points on the same structures for 1099 steps of smaller fragments without spin. Its barriers differed from our DFT code's by a mean 0.004 eV (0.6% of their mean size), and by at most 0.03."], "outcome": "The top is a saddle that was converged on DFT's forces, with a negative curvature along its mode. DFT relaxations from its two sides gave the structures before and after it. Those could stop at 0.05 eV/Å, so either may be a shelf and no true minimum.", "top_above_the_reactants_eV": {"rev-vdW-DF2": 0.23, "r²SCAN+rVV10": 0.16, "optB88-vdW": 0.29, "RPBE": 0.43, "range": "0.27 eV, 97% of their mean size (0.13 eV without RPBE)"}, "reaction_energy_eV": {"rev-vdW-DF2": -0.09, "r²SCAN+rVV10": -0.15, "optB88-vdW": -0.06, "RPBE": -0.02, "range": "0.13 eV, of values near zero (0.09 eV without RPBE)", "signs": "too near zero to tell"}, "rates": {"about": "By transition-state theory, at kT/h over the highest in free energy of the top and the two sides, with no tunnelling, diffusion or count of equivalent paths. Where two fragments meet, a constant is per site, and is to be multiplied by both coverages. The adsorbate's atoms vibrate harmonically on a rigid slab, with imaginary modes and those under 50 cm⁻¹ raised to that, which understates the entropy of what is loosely bound.", "°C": [200, 300, 400], "forward": {"rev-vdW-DF2_zero_point_change_to_the_top_eV": -0.01, "rev-vdW-DF2_prefactor_over_the_top_at_300_°C_per_s": "2.3e+12", "log10_rate_constant_per_s": {"rev-vdW-DF2": [10.0, 10.5, 10.8], "r²SCAN+rVV10": [10.8, 11.1, 11.3], "optB88-vdW": [9.4, 9.9, 10.3], "RPBE": [7.9, 8.7, 9.3], "range": [2.9, 2.4, 2.0], "range_without_RPBE": [1.4, 1.2, 1.0]}}, "backward": {"rev-vdW-DF2_zero_point_change_to_the_top_eV": -0.01, "rev-vdW-DF2_prefactor_over_the_top_at_300_°C_per_s": "2.7e+12", "log10_rate_constant_per_s": {"rev-vdW-DF2": [9.2, 9.8, 10.2], "r²SCAN+rVV10": [9.3, 9.8, 10.2], "optB88-vdW": [8.8, 9.5, 9.9], "RPBE": [7.8, 8.6, 9.2], "range": [1.5, 1.2, 1.0], "range_without_RPBE": [0.5, 0.3, 0.3]}}}, "in_rev-vdW-DF2": {"apart": {"MoBr2*": "Mo to 4 Mo; Br to 1 Mo (×2)", "MoBr*": "Mo to 4 Mo; Br to 1 Mo", "Br*": "Br to 3 Mo"}, "along_the_path": {"before": {"eV_against_the_top_on_the_structures_mesh": -0.18, "parting_Mo1–Br3_Å": 2.71, "bonded": "Mo to 4 Mo; Br to 3 Mo (×2)"}, "top": {"eV_against_the_top_on_the_structures_mesh": 0.0, "parting_Mo1–Br3_Å": 3.33, "bonded": "Mo to 4 Mo; Br to 3 Mo (×2)"}, "after": {"eV_against_the_top_on_the_structures_mesh": -0.42, "parting_Mo1–Br3_Å": 3.57, "bonded": "Mo to 4 Mo; Br to 3 Mo (×2)"}}, "at_the_top": {"bonds_to_the_slab_Å": {"Mo1–Mo(s)": [2.4, 2.44, 2.68, 2.92], "Br2–Mo(s)": [2.73, 2.8, 3.04], "Br3–Mo(s)": [2.64, 2.76, 2.77]}, "own_bonds_Å": {"Mo1–Br2": 2.76}, "bader_charge_e": -0.94, "bader_charges_e": {"Mo1": 0.12, "Br2": -0.52, "Br3": -0.53}, "work_function_eV": {"clean": 4.84, "with_it": 4.35}, "d_band_centre_of_the_bonded_atoms_when_clean_eV": -0.21, "largest_move_of_a_slab_atom_Å": 0.14, "wavenumbers_cm-1": "60i 61 71 81 97 115 139 150 207", "structure_Å": "Mo1 0.00 0.00 1.81; Br2 -2.71 -0.19 2.32; Br3 3.28 -0.39 2.21; Mo(s) 1.67 -1.26 0.14; Mo(s) 0.76 1.38 0.00; Mo(s) -1.04 -1.31 0.04; Mo(s) -1.95 1.32 0.08; Mo(s) -3.80 -1.24 0.05; Mo(s) 4.49 -1.31 0.05; Mo(s) 3.48 1.33 0.06"}}, "run_times": ["a search for a fragment's poses with the learned potential PET-MAD (67 atoms): 260 s on 16 vCPUs (AMD EPYC).", "a search for a step's saddles with the learned potential PET-MAD (67 atoms): 246 s on 16 vCPUs (AMD EPYC).", "rev-vdW-DF2 search for a saddle and its ends in our DFT code, with the learned potential PET-MAD choosing the steps, 2 runs (67 atoms): 504 to 633 s each on 16 vCPUs (AMD EPYC).", "rev-vdW-DF2 relaxation of a slab in our DFT code (64 atoms): 29 s on 16 vCPUs (AMD EPYC).", "rev-vdW-DF2 single point on a slab in our DFT code, with a search for lower electronic states, 3 runs (64 to 67 atoms): 19 to 329 s each on 16 vCPUs (AMD EPYC).", "r²SCAN+rVV10 single point on a slab in our DFT code, with a search for lower electronic states, 2 runs (64 to 67 atoms): 123 to 160 s each on 16 vCPUs (AMD EPYC).", "optB88-vdW single point on a slab in our DFT code, with a search for lower electronic states, 2 runs (64 to 67 atoms): 37 to 60 s each on 16 vCPUs (AMD EPYC).", "RPBE single point on a slab in our DFT code, with a search for lower electronic states, 2 runs (64 to 67 atoms): 32 to 46 s each on 16 vCPUs (AMD EPYC).", "searches for saddles and their ends with a learned potential, and not DFT (67 atoms): 8 s on one shared H100.", "rev-vdW-DF2 force constants of an adsorbate by finite differences in our DFT code (67 atoms): 305 s on 16 vCPUs (AMD EPYC)."]}